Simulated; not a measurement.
{"formula": "BaAl2O4", "space_group": "P6_322", "property": "shifts of the vibrations at Γ with pressure", "method": {"name": "harmonic modes at Γ, from force constants by perturbation theory in r²SCAN, in cells with 2% less and more volume, with the shape and atoms relaxed", "program": "The DFT code, with our own scripts for the modes and their slopes", "known_error": "In our tests on 14 insulators without moments, half of 62 measured slopes, all under 10 cm⁻¹ per GPa, were met within 0.4, and nine in ten within 1.1."}, "notes": ["A Grüneisen parameter is −d ln ν/d ln V, and a slope is that times the frequency over the bulk modulus, both at zero pressure and 0 K.", "In our tests, two codes' Grüneisen parameters differed by up to 0.15 for lines above 170 cm⁻¹, and mostly by up to 0.4 for those from 90 to 150, and none under 90 was compared. For a line near 90 cm⁻¹ that pressure softens fast, they were −5.9 and −4.4.", "Polar modes are taken at their transverse frequencies.", "The remaining notes are on the crystal's structure and ground state.", "The gap in r²SCAN is typically 20 to 30% too narrow, by our tests."], "caution": "Some of these results are doubtful; see the notes after them.", "structure": {"cell": {"a": 5.204, "c": 8.895}, "sites": [["Ba", "2b", 0, 0, 0.25], ["Al", "4f", "1/3", "2/3", 0.0541], ["O", "2c", "1/3", "2/3", 0.25], ["O", "6g", 0.6464, 0, 0]], "relaxed_in": "r²SCAN", "starting_structure": "a calculated one from the Materials Project"}, "values": {"highest_mode_slope_cm-1_per_GPa": 8.2, "highest_mode_gruneisen_parameter": 0.79, "least_gruneisen_parameter_of_modes_from_50_cm-1": 0.05, "modes": [{"frequency_cm-1": 62, "symmetry": "E1", "allowed_in": "Raman and infrared", "gruneisen_parameter": 4.9, "slope_cm-1_per_GPa": 3.2, "kinetic_energy_and_motion": "O 91%"}, {"frequency_cm-1": 76, "symmetry": "E2", "allowed_in": "Raman", "gruneisen_parameter": 1.8, "slope_cm-1_per_GPa": 1.4, "kinetic_energy_and_motion": "O 74%, Al 25%"}, {"frequency_cm-1": 80, "symmetry": "E2", "allowed_in": "Raman", "gruneisen_parameter": 2.7, "slope_cm-1_per_GPa": 2.3, "kinetic_energy_and_motion": "Ba 98%"}, {"frequency_cm-1": 107, "symmetry": "A2", "allowed_in": "infrared", "gruneisen_parameter": 5.7, "slope_cm-1_per_GPa": 6.5, "kinetic_energy_and_motion": "Ba 46%, O 33%, Al 21%"}, {"frequency_cm-1": 129, "symmetry": "E1", "allowed_in": "Raman and infrared", "gruneisen_parameter": 2.0, "slope_cm-1_per_GPa": 2.8, "kinetic_energy_and_motion": "O 42%, Ba 39%, Al 19%"}, {"frequency_cm-1": 132, "symmetry": "B1", "allowed_in": "neither Raman nor infrared", "gruneisen_parameter": 2.1, "slope_cm-1_per_GPa": 3.0, "kinetic_energy_and_motion": "Ba 100%"}, {"frequency_cm-1": 221, "symmetry": "E2", "allowed_in": "Raman", "gruneisen_parameter": 0.27, "slope_cm-1_per_GPa": 0.7, "kinetic_energy_and_motion": "O 80%, Al 20%"}, {"frequency_cm-1": 278, "symmetry": "E2", "allowed_in": "Raman", "gruneisen_parameter": 0.54, "slope_cm-1_per_GPa": 1.6, "kinetic_energy_and_motion": "O 87%"}, {"frequency_cm-1": 302, "symmetry": "B1", "allowed_in": "neither Raman nor infrared", "gruneisen_parameter": 0.33, "slope_cm-1_per_GPa": 1.1, "kinetic_energy_and_motion": "Al 56%, O 44%"}, {"frequency_cm-1": 320, "symmetry": "B2", "allowed_in": "neither Raman nor infrared", "gruneisen_parameter": 1.23, "slope_cm-1_per_GPa": 4.2, "kinetic_energy_and_motion": "O 73%, Al 27%"}, {"frequency_cm-1": 354, "symmetry": "E1", "allowed_in": "Raman and infrared", "gruneisen_parameter": 0.49, "slope_cm-1_per_GPa": 1.8, "kinetic_energy_and_motion": "O 94%"}, {"frequency_cm-1": 402, "symmetry": "A2", "allowed_in": "infrared", "gruneisen_parameter": 0.05, "slope_cm-1_per_GPa": 0.2, "kinetic_energy_and_motion": "O 66%, Al 34%"}, {"frequency_cm-1": 413, "symmetry": "A1", "allowed_in": "Raman", "gruneisen_parameter": 1.54, "slope_cm-1_per_GPa": 6.8, "kinetic_energy_and_motion": "O 89%"}, {"frequency_cm-1": 415, "symmetry": "E1", "allowed_in": "Raman and infrared", "gruneisen_parameter": 0.14, "slope_cm-1_per_GPa": 0.6, "kinetic_energy_and_motion": "Al 51%, O 48%"}, {"frequency_cm-1": 429, "symmetry": "E2", "allowed_in": "Raman", "gruneisen_parameter": 0.24, "slope_cm-1_per_GPa": 1.1, "kinetic_energy_and_motion": "O 59%, Al 41%"}, {"frequency_cm-1": 451, "symmetry": "B1", "allowed_in": "neither Raman nor infrared", "gruneisen_parameter": 1.47, "slope_cm-1_per_GPa": 7.1, "kinetic_energy_and_motion": "O 76%, Al 24%"}, {"frequency_cm-1": 565, "symmetry": "B2", "allowed_in": "neither Raman nor infrared", "gruneisen_parameter": 0.37, "slope_cm-1_per_GPa": 2.2, "kinetic_energy_and_motion": "Al 56%, O 44%"}, {"frequency_cm-1": 577, "symmetry": "A1", "allowed_in": "Raman", "gruneisen_parameter": 0.7, "slope_cm-1_per_GPa": 4.3, "kinetic_energy_and_motion": "Al 89%; stretches Al–O"}, {"frequency_cm-1": 639, "symmetry": "E1", "allowed_in": "Raman and infrared", "gruneisen_parameter": 0.91, "slope_cm-1_per_GPa": 6.2, "kinetic_energy_and_motion": "Al 73%, O 27%; stretches Al–O"}, {"frequency_cm-1": 643, "symmetry": "E2", "allowed_in": "Raman", "gruneisen_parameter": 0.91, "slope_cm-1_per_GPa": 6.2, "kinetic_energy_and_motion": "Al 73%, O 27%; stretches Al–O"}, {"frequency_cm-1": 807, "symmetry": "A2", "allowed_in": "infrared", "gruneisen_parameter": 0.55, "slope_cm-1_per_GPa": 4.8, "kinetic_energy_and_motion": "O 88%; stretches Al–O"}, {"frequency_cm-1": 842, "symmetry": "E2", "allowed_in": "Raman", "gruneisen_parameter": 0.79, "slope_cm-1_per_GPa": 7.1, "kinetic_energy_and_motion": "O 72%, Al 28%; stretches Al–O"}, {"frequency_cm-1": 842, "symmetry": "E1", "allowed_in": "Raman and infrared", "gruneisen_parameter": 0.79, "slope_cm-1_per_GPa": 7.1, "kinetic_energy_and_motion": "O 72%, Al 28%; stretches Al–O"}, {"frequency_cm-1": 860, "symmetry": "B2", "allowed_in": "neither Raman nor infrared", "gruneisen_parameter": 0.48, "slope_cm-1_per_GPa": 4.4, "kinetic_energy_and_motion": "O 83%, Al 17%; stretches Al–O"}, {"frequency_cm-1": 922, "symmetry": "A2", "allowed_in": "infrared", "gruneisen_parameter": 0.83, "slope_cm-1_per_GPa": 8.2, "kinetic_energy_and_motion": "O 87%; stretches Al–O"}, {"frequency_cm-1": 970, "symmetry": "B1", "allowed_in": "neither Raman nor infrared", "gruneisen_parameter": 0.79, "slope_cm-1_per_GPa": 8.2, "kinetic_energy_and_motion": "O 80%, Al 20%; stretches Al–O"}], "bulk_modulus_GPa": 94, "percent_change_of_axes_for_1_percent_of_volume": {"a": 0.38, "c": 0.25}}, "ground_state": {"method": "r²SCAN", "program": "dft", "energy_above_hull_meV_per_atom": 0, "magnetic_order": "none"}, "notes_on_the_results": {"notes": ["Those differ slightly, which adds to the error of any difference between the runs, and can by itself fail a check.", "Its harmonic spectrum, by frozen waves, has a mode of 62i cm⁻¹ at M, so the crystal may distort at 0 K, and all of this is for the undistorted structure.", "The remaining notes are on the crystal's structure and ground state.", "The crystal's relaxation began in space group C2 with 14 atoms in the primitive cell, and ended within 0.03 Å of the higher symmetry of space group P6_322."]}, "run_times": {"this_property": ["r²SCAN relaxation in a fixed cell, 7 runs (14 atoms, 180 k-points): from 15 s (3 steps) to 24 s (5 steps) on 16 vCPUs (AMD EPYC), summing to 2.1 min.", "r²SCAN DFPT Γ-point phonons with their ground state (14 atoms, 50 k-points): 5.2 min on 16 vCPUs (Intel Xeon).", "r²SCAN DFPT Γ-point phonons with their ground state, 2 runs (14 atoms, 50 k-points): 26 to 34 s each on 16 vCPUs (Intel Xeon).", "Together these used 2.2 vCPU-hours."]}}